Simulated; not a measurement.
{"material": "amorphous SiO₂/largely crystalline HfO₂ with an oxide layer of 50% Sc and 50% Te", "family": "dipole layers between amorphous silica and largely crystalline hafnia", "design": {"dopant": "Sc", "codopant": "Te", "share": 50}, "added_cations_1e14_per_cm2": {"Sc": 3.63, "Te": 3.63}, "method": "Learned potentials made this structure. NEP89 quenched the two films, and PET-MAD relaxed them, and then, with every mass set to 25 u, melted the middle of the stack at 5000 K, held it at 3200 K for 4.5 ps, cooled it to 1400 K in 9 ps and then to 100 K, and relaxed it. r²SCAN at 500 eV (PAW, Γ point, dipole correction) then relaxed it for up to 12 steps, towards 0.12 eV/Å. Atoms tagged 0 stayed where the potentials put them, and those tagged 2 moved as one body. The undoped stacks' and crystalline oxides' values were calculated beforehand in the DFT code, with the same PAW files. A threshold shift is the vacuum step of a blank, which is the same stack with a layer of HfO₂, less this stack's.", "check_against_measurements": "This method missed its check: for six elements, differences between mean shifts were 0.32 V off, where 0.25 was allowed and predicting no change gives 0.44. That supports a large change's direction, and not its size. The other quantities are unchecked. Measured with Sc alone, in other stacks: −0.05 V for a whole film of its oxide, with fixed charge taken out (Adachi et al., ECS Transactions 11(4), 157, 2007). No measured shift was compared for Te.", "limits": "There is no silicon channel, gate metal or fixed charge, and the layer was put at the interface by hand. The potentials have no explicit long-range electrostatics. PET-MAD's energies favour large dipoles more than r²SCAN's do, so it probably exaggerates differences between layers. The slab's free faces can set its gap. The melt's height is fixed by an assumed volume for each oxide, which the added thickness mostly repeats.", "note": "This is one small glass. Its step scatters from glass to glass by 0.6 to 1.2 V, depending on the layer, so only the mean of many is a prediction. A state's shares are as the DFT code divides it among the atoms, and another division would give other shares.", "zero_of_the_shifts": "The blank only adds HfO₂ to HfO₂, which should shift nothing, yet its vacuum step lies 0.26 ± 0.05 V from that of the stack with no layer, for an unknown cause. So the zero of these shifts is unsure by about that much, and those from the blank were mostly more negative than the measured ones.", "threshold_shift_of_all_cells_V": {"mean": -0.511, "standard_error": 0.065, "cells": 126, "mean_from_the_stack_with_no_layer": -0.248}, "r2SCAN": {"vacuum_step_hafnia_less_silica_eV": -1.518, "slab_gap_eV": 3.823, "highest_filled_state_shares": {"O": 0.94, "Si": 0.01, "Hf": 0.01, "Te": 0.01, "Sc": 0.04}, "lowest_empty_state_shares": {"O": 0.44, "Si": 0.01, "Hf": 0.07, "Te": 0.45, "Sc": 0.02}, "threshold_shift_V": 0.784, "largest_force_left_eV_per_angstrom": 0.06, "dopants": {"Sc": {"effective_coordination_number": 5.2, "oxygen_bond_angstrom": 2.072, "share_of_its_oxygens_on_Si": 0.38, "share_of_its_oxygens_on_Hf": 0.52}, "Te": {"effective_coordination_number": 3.06, "oxygen_bond_angstrom": 1.911, "share_of_its_oxygens_on_Si": 0.18, "share_of_its_oxygens_on_Hf": 0.36}}, "Si_O_Si_bridges": 42, "oxygens_on_one_Si": 12, "O_O_bonds": 0}, "structure_from_the_learned_potentials": {"cell_angstrom": [10.5, 10.5, 30.0], "elements": "O O Si O O O O O O O Si O O O Si Si O O Si Si O O Si Si O O Si O Si Si O Si Si Si Si Si O Si Si O Si O Si O O O O O Si O O O O O O Si O O O O O O O Si O O Si O O O O O O Hf Hf Hf O O O Hf O O O O O Hf O O O Hf Hf Hf O O O Hf O O O O O Hf O O O O O O O Hf O O O O Hf O Hf O O Hf Hf O O O Hf O O O O O Hf O Hf Hf Hf Hf O Hf O O O Hf O Hf O O Te O O O O O O Te Sc O O Sc Sc Te O O O Sc O Te", "tags": "1010001011010010111101101000001110001111111110101111000010000010000101112211222121112211111212222121121221212212111112122111222222211112111222211111111111111111111111", "positions_angstrom": [[8.583, 8.918, 10.347], [10.096, 2.97, 6.414], [1.616, 10.043, 11.439], [10.276, 7.886, 8.537], [8.275, 9.634, 7.893], [0.673, 5.413, 7.655], [8.406, 4.998, 10.67], [6.567, 9.819, 5.748], [1.1, 6.22, 10.062], [1.864, 8.366, 11.527], [7.968, 6.648, 6.762], [6.156, 6.864, 13.807], [10.433, 0.871, 7.958], [6.603, 4.826, 8.754], [5.888, 7.253, 12.286], [10.237, 1.318, 6.403], [4.013, 1.249, 14.136], [8.443, 4.944, 15.041], [4.265, 4.493, 15.432], [1.512, 5.009, 11.04], [8.426, 7.992, 5.907], [8.666, 2.45, 11.221], [7.049, 2.057, 11.377], [3.906, 7.888, 8.312], [3.286, 10.207, 11.491], [9.047, 0.356, 5.779], [1.273, 0.52, 8.789], [5.052, 3.951, 6.933], [8.095, 9.594, 6.28], [8.754, 8.41, 8.845], [6.331, 3.383, 10.764], [3.5, 8.587, 11.289], [3.266, 2.658, 10.201], [2.573, 0.771, 6.249], [4.541, 2.48, 7.384], [5.128, 10.182, 6.414], [5.524, 0.178, 17.463], [9.262, 3.681, 15.708], [7.644, 9.759, 11.394], [6.546, 8.652, 11.823], [6.817, 4.883, 10.352], [6.926, 0.579, 10.686], [4.689, 2.329, 13.136], [2.751, 4.206, 10.362], [3.866, 2.388, 11.71], [2.347, 10.496, 7.685], [6.251, 1.94, 12.808], [4.578, 6.407, 8.164], [9.386, 3.724, 10.447], [0.286, 3.951, 11.198], [6.11, 6.065, 11.187], [10.105, 1.937, 18.806], [7.896, 7.128, 8.331], [5.435, 1.147, 7.096], [3.135, 2.264, 6.588], [9.962, 4.317, 7.376], [4.721, 3.62, 14.126], [4.354, 2.448, 8.99], [2.32, 7.533, 8.074], [6.473, 6.124, 6.405], [8.878, 5.3, 6.652], [1.109, 0.936, 5.568], [4.089, 8.399, 9.813], [0.96, 6.769, 8.549], [9.624, 3.639, 8.822], [4.681, 8.892, 7.299], [5.628, 5.337, 7.556], [1.984, 1.756, 9.67], [3.78, 10.468, 5.49], [8.405, 3.406, 17.098], [9.574, 5.485, 19.052], [0.905, 10.026, 9.977], [5.836, 5.543, 22.5], [7.09, 2.041, 24.081], [8.762, 3.488, 19.006], [5.952, 2.199, 20.364], [8.559, 5.545, 22.686], [5.836, 2.041, 22.499], [5.798, 0.292, 24.456], [3.324, 7.121, 18.795], [5.797, 7.298, 24.456], [10.012, 0.265, 20.84], [3.457, 3.87, 16.723], [9.948, 3.685, 20.825], [0.544, 3.793, 24.448], [9.675, 7.293, 22.974], [8.377, 8.095, 14.828], [9.907, 7.303, 20.882], [0.27, 4.059, 16.182], [3.648, 0.485, 18.529], [7.292, 6.428, 15.536], [7.093, 9.04, 24.081], [1.932, 3.808, 20.465], [3.311, 2.044, 22.695], [5.839, 9.038, 22.498], [9.673, 3.793, 22.973], [0.544, 0.292, 24.448], [7.526, 9.316, 19.54], [8.56, 9.042, 22.687], [4.596, 3.781, 20.858], [7.007, 7.035, 20.191], [4.423, 7.296, 22.986], [10.393, 10.04, 14.981], [8.24, 7.291, 24.504], [2.985, 3.793, 24.508], [2.277, 2.054, 18.703], [5.797, 3.795, 24.456], [1.91, 5.384, 18.508], [8.238, 3.793, 24.5], [1.835, 9.042, 24.081], [7.644, 1.695, 19.523], [0.543, 7.293, 24.448], [4.571, 7.258, 20.88], [7.057, 4.06, 20.011], [5.769, 5.518, 20.437], [4.562, 5.529, 18.84], [0.924, 1.951, 20.277], [0.586, 5.537, 22.492], [8.45, 10.332, 12.635], [1.837, 5.541, 24.08], [7.092, 5.543, 24.081], [4.376, 9.381, 15.018], [5.009, 0.333, 20.714], [0.501, 6.526, 15.132], [9.674, 0.294, 22.975], [3.308, 9.046, 22.695], [2.984, 0.294, 24.51], [3.309, 5.545, 22.694], [0.583, 2.041, 22.493], [8.24, 0.292, 24.503], [4.424, 0.294, 22.987], [4.756, 2.236, 18.787], [8.661, 7.429, 19.15], [0.757, 9.064, 20.433], [5.762, 8.921, 20.342], [4.425, 3.795, 22.984], [1.837, 7.346, 20.137], [3.301, 3.769, 18.871], [2.424, 8.109, 14.16], [0.585, 9.038, 22.493], [8.556, 2.042, 22.687], [1.837, 2.042, 24.08], [2.983, 7.293, 24.509], [0.666, 5.46, 20.29], [5.951, 8.05, 16.363], [4.22, 8.96, 18.969], [0.94, 7.188, 13.438], [2.078, 0.021, 20.032], [1.783, 5.65, 12.52], [0.914, 0.418, 12.53], [10.073, 8.959, 18.814], [4.288, 7.613, 12.27], [8.238, 7.011, 17.278], [9.606, 8.738, 16.101], [8.86, 0.223, 18.936], [8.271, 9.981, 16.917], [2.812, 0.253, 16.723], [1.672, 5.354, 16.365], [4.145, 7.302, 15.27], [2.802, 10.426, 14.86], [3.14, 5.536, 14.877], [2.957, 7.279, 16.899], [9.297, 2.422, 14.684], [9.764, 0.872, 13.614], [5.469, 5.477, 15.924], [6.295, 9.879, 15.989]]}, "structure_after_r2SCAN": {"cell_angstrom": [10.5, 10.5, 30.0], "elements": "O O Si O O O O O O O Si O O O Si Si O O Si Si O O Si Si O O Si O Si Si O Si Si Si Si Si O Si Si O Si O Si O O O O O Si O O O O O O Si O O O O O O O Si O O Si O O O O O O Hf Hf Hf O O O Hf O O O O O Hf O O O Hf Hf Hf O O O Hf O O O O O Hf O O O O O O O Hf O O O O Hf O Hf O O Hf Hf O O O Hf O O O O O Hf O Hf Hf Hf Hf O Hf O O O Hf O Hf O O Te O O O O O O Te Sc O O Sc Sc Te O O O Sc O Te", "tags": "1010001011010010111101101000001110001111111110101111000010000010000101112211222121112211111212222121121221212212111112122111222222211112111222211111111111111111111111", "positions_angstrom": [[8.588, 8.809, 10.371], [10.096, 2.97, 6.414], [1.577, 9.909, 11.411], [10.276, 7.886, 8.537], [8.275, 9.634, 7.893], [0.673, 5.413, 7.655], [8.365, 4.856, 10.732], [6.567, 9.819, 5.748], [1.104, 6.145, 10.039], [1.814, 8.235, 11.484], [7.968, 6.648, 6.762], [6.074, 6.58, 13.733], [10.433, 0.871, 7.958], [6.603, 4.826, 8.754], [5.803, 7.041, 12.232], [10.237, 1.318, 6.403], [4.161, 0.915, 14.079], [8.411, 4.516, 14.887], [4.272, 4.114, 15.334], [1.505, 4.916, 10.999], [8.426, 7.992, 5.907], [8.687, 2.274, 11.093], [7.084, 1.869, 11.268], [3.906, 7.888, 8.312], [3.244, 10.062, 11.581], [9.047, 0.356, 5.779], [1.273, 0.52, 8.789], [5.052, 3.951, 6.933], [8.095, 9.594, 6.28], [8.754, 8.41, 8.845], [6.351, 3.189, 10.66], [3.455, 8.454, 11.281], [3.275, 2.586, 10.203], [2.573, 0.771, 6.249], [4.541, 2.48, 7.384], [5.128, 10.182, 6.414], [5.566, -0.335, 17.308], [9.221, 3.29, 15.62], [7.561, 9.57, 11.383], [6.469, 8.434, 11.755], [6.795, 4.721, 10.34], [6.922, 0.383, 10.604], [4.747, 2.034, 13.057], [2.778, 4.13, 10.39], [3.877, 2.192, 11.671], [2.347, 10.496, 7.685], [6.307, 1.721, 12.699], [4.578, 6.407, 8.164], [9.377, 3.62, 10.436], [0.281, 3.866, 11.175], [6.006, 5.851, 11.155], [10.126, 1.315, 18.625], [7.896, 7.128, 8.331], [5.435, 1.147, 7.096], [3.135, 2.264, 6.588], [9.962, 4.317, 7.376], [4.775, 3.32, 14.025], [4.354, 2.448, 8.99], [2.32, 7.533, 8.074], [6.473, 6.124, 6.405], [8.878, 5.3, 6.652], [1.109, 0.936, 5.568], [4.082, 8.402, 9.811], [0.96, 6.769, 8.549], [9.624, 3.639, 8.822], [4.681, 8.892, 7.299], [5.628, 5.337, 7.556], [1.975, 1.728, 9.675], [3.78, 10.468, 5.49], [8.355, 2.981, 16.987], [9.593, 4.859, 18.912], [0.935, 9.963, 9.928], [5.896, 4.876, 22.332], [7.151, 1.374, 23.913], [8.777, 2.86, 18.874], [5.972, 1.557, 20.191], [8.619, 4.878, 22.519], [5.896, 1.375, 22.331], [5.859, -0.375, 24.288], [3.368, 6.498, 18.702], [5.857, 6.631, 24.288], [10.054, -0.372, 20.673], [3.449, 3.401, 16.558], [9.993, 3.032, 20.659], [0.604, 3.127, 24.28], [9.735, 6.626, 22.806], [8.41, 7.639, 14.708], [9.943, 6.656, 20.723], [0.227, 3.676, 16.082], [3.698, -0.137, 18.352], [7.275, 6.004, 15.394], [7.153, 8.373, 23.913], [1.956, 3.175, 20.278], [3.371, 1.377, 22.528], [5.899, 8.371, 22.33], [9.733, 3.126, 22.805], [0.605, -0.374, 24.281], [7.577, 8.685, 19.42], [8.621, 8.375, 22.52], [4.624, 3.135, 20.703], [7.009, 6.386, 19.974], [4.483, 6.629, 22.818], [10.433, 9.51, 14.862], [8.3, 6.624, 24.336], [3.045, 3.126, 24.34], [2.307, 1.42, 18.523], [5.857, 3.129, 24.288], [1.932, 4.81, 18.371], [8.298, 3.126, 24.332], [1.896, 8.375, 23.913], [7.66, 1.063, 19.339], [0.603, 6.626, 24.281], [4.604, 6.606, 20.71], [7.089, 3.405, 19.897], [5.796, 4.858, 20.27], [4.586, 4.887, 18.683], [0.953, 1.314, 20.089], [0.647, 4.87, 22.324], [8.293, 10.098, 12.681], [1.897, 4.874, 23.912], [7.152, 4.876, 23.913], [4.472, 8.986, 14.795], [5.05, -0.312, 20.549], [0.506, 6.156, 15.018], [9.734, -0.373, 22.807], [3.368, 8.379, 22.528], [3.044, -0.373, 24.343], [3.369, 4.878, 22.526], [0.644, 1.374, 22.326], [8.3, -0.375, 24.335], [4.485, -0.373, 22.819], [4.77, 1.638, 18.626], [8.693, 6.795, 19.001], [0.795, 8.432, 20.268], [5.807, 8.274, 20.175], [4.485, 3.129, 22.816], [1.882, 6.721, 20.037], [3.307, 3.15, 18.687], [2.409, 7.808, 14.157], [0.646, 8.372, 22.326], [8.617, 1.376, 22.519], [1.898, 1.376, 23.912], [3.043, 6.626, 24.341], [0.696, 4.836, 20.124], [5.988, 7.644, 16.237], [4.288, 8.337, 18.803], [0.899, 6.973, 13.396], [2.111, -0.626, 19.846], [1.793, 5.532, 12.483], [0.823, 0.252, 12.484], [10.108, 8.318, 18.661], [4.208, 7.41, 12.21], [8.259, 6.476, 17.124], [9.641, 8.235, 15.996], [8.886, -0.403, 18.8], [8.322, 9.485, 16.788], [2.852, -0.338, 16.547], [1.676, 4.934, 16.234], [4.148, 6.923, 15.188], [2.912, 10.052, 14.666], [3.151, 5.159, 14.773], [2.96, 6.779, 16.827], [9.246, 2.008, 14.646], [9.723, 0.456, 13.651], [5.456, 5.101, 15.855], [6.352, 9.443, 15.816]]}, "run_times": ["melt and quench of 2 cells with the learned potential PET-MAD, 64 runs (166 atoms): 2,055 to 4,814 s each on 4 vCPUs (AMD EPYC, Intel Xeon).", "r²SCAN relaxation, 128 runs (166 atoms): 116 to 928 s each on 16 vCPUs (AMD EPYC, Intel Xeon).", "HSE06 single point, 4 runs (166 atoms): 445 to 542 s each on 16 vCPUs (AMD EPYC)."]}